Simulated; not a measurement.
{"formula": "Zr5RhCu4", "space_group": "P4/mmm", "property": "altermagnetism and spin splitting", "method": {"name": "r²SCAN", "program": "dft", "known_error": "Its classing of a given order agreed with a second analysis for all 137 antiferromagnets in our tests, so it is as sure as the calculated order and structure."}, "notes": ["The remaining notes are on the crystal's structure and ground state.", "r²SCAN can give a metal moments that are too large, or that the real one lacks, and can choose the wrong order."], "caution": "The crystal's structure or ground state is in some doubt; see the notes after the results.", "structure": {"cell": {"a": 3.292, "c": 16.06}, "sites": [["Zr", "1a", 0, 0, 0], ["Zr", "2g", 0, 0, 0.2007], ["Zr", "2g", 0, 0, 0.3998], ["Rh", "1d", 0.5, 0.5, 0.5], ["Cu", "2h", 0.5, 0.5, 0.0991], ["Cu", "2h", 0.5, 0.5, 0.3015]], "relaxed_in": "r²SCAN", "starting_structure": "a calculated one from the Alexandria database"}, "values": {"is_altermagnet": false, "largest_spin_moment_within_a_sphere_μB": 0.39}, "ground_state": {"method": "r²SCAN", "program": "dft", "energy_above_hull_meV_per_atom": 59, "magnetic_order": "antiferromagnetic", "kind_of_order_is_decided_in_this_method": false}, "notes_on_the_results": {"notes": ["In the calculated order, spins are parallel out to 9.31 Å, and opposed in all of the Zr2–Zr2 pairs at 9.61 Å and in none at 9.78 Å. An element's sites are numbered as they come in the structure. The real crystal's pattern can be another.", "It isn't an altermagnet, since a translation takes one spin's atoms to the other's, which makes the two spins' bands the same at every k-point. None of the orders that were searched is one.", "The remaining notes are on the crystal's structure and ground state.", "The magnetic order is undecided, since the lowest states are too close to rank with confidence."]}}